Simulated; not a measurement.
{"formula": "CrFeRh2", "space_group": "Pmmm", "property": "magnetic ground state among collinear orders", "method": {"name": "r²SCAN", "program": "dft", "known_error": "On metals of V to Ni other than oxides and halides in our tests, it told rightly whether a magnet has a net moment or is an antiferromagnet in 82 of 96, made strong magnets' net moments 14% too large on average, and gave moments to 13 of 22 that have no magnetic order. Its competing phases and elements may have used any of our builds. Put on one zero, their energies agreed within 0.13 meV per atom in nine of ten, but about one magnetic run in fifty ended in another state."}, "notes": ["The moments are spins alone, and a site's is that within a sphere whose radius is about 0.4 of its atom's shortest bond.", "r²SCAN puts the magnetic metals Cr, Fe and Co too low in energy beside many of their compounds, so one that has been made can seem unstable, most of all where that element is among its competing phases.", "Plain r²SCAN's moments in the antiferromagnetic metals that we tested were about right where the measured ones are large, but 1 to 2 μB too high where those are about 2 μB or less. Plain r²SCAN also gives moments, small or large, to many metals that have no magnetic order."], "caution": "Some of these results are doubtful; see the notes after them.", "structure": {"cell": {"a": 2.73, "b": 3.561, "c": 5.451}, "sites": [["Cr", "1a", 0, 0, 0], ["Fe", "1c", 0, 0, 0.5], ["Rh", "2t", 0.5, 0.5, 0.2545]], "relaxed_in": "r²SCAN", "starting_structure": "a calculated one from the Alexandria database"}, "values": {"magnetic_order": "antiferromagnetic", "kind_of_order_is_decided_in_this_method": true, "net_moment_μB_per_formula_unit": 0.0, "site_moments_μB": {"Cr": [2.73, -2.73], "Fe": [3.23, -3.23]}, "list_of_orders": [{"order": "the ground state's order (spins opposed in all of the Cr–Fe pairs at 2.73 Å, all of the Cr–Cr pairs at 2.73 Å and none at 3.56 Å)", "energy_meV_per_magnetic_atom": -289}, {"order": "Cr opposed to Fe (spins opposed in all of the Cr–Fe pairs at 2.73 Å, none of the Cr–Cr pairs at 2.73 Å and none at 3.56 Å)", "energy_meV_per_magnetic_atom": -220}, {"order": "spins opposed in all of the Cr–Fe pairs at 2.73 Å, all of the Cr–Cr pairs at 2.73 Å and all at 3.56 Å", "energy_meV_per_magnetic_atom": -174}, {"order": "parallel spins", "energy_meV_per_magnetic_atom": 0}]}, "ground_state": {"method": "r²SCAN", "program": "dft", "energy_above_hull_meV_per_atom": 35}, "notes_on_the_results": {"notes": ["By their coarse meshes of k-points, the list's energies can be several meV off.", "Another structure of this formula, one from OQMD in space group I4/mmm, lies 15 meV per atom below the crystal.", "Spins are opposed in all of the Cr–Fe pairs at 2.73 Å and in all of the Cr–Cr pairs at 2.73 Å. The spins form alternating (102) layers, 1.9 Å apart.", "This is the lowest state found from 25 collinear starts. The list's distances and energies, per Cr or Fe atom, are from rougher runs with fewer k-points, on one structure close to the final one. With the two compared states relaxed and with the full k-points, this state lies 65 meV per Cr or Fe atom below parallel spins. The list leaves out further states, from −142 up."]}}